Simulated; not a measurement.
{"material": "amorphous Zr₆₇W₂₈Ir₅", "nominal_atomic_percent": {"Ir": 5.0, "W": 28.0, "Zr": 67.0}, "how_its_cells_were_made": "The learned potential PET-MAD-S 1.6 cooled 6 melts of about 100 atoms (starting temperature 2300 to 2700 K) at 19 to 54 K/ps, with its pressure corrected to DFT's, to 45% of their starting temperature, and then to 300 K in a few ps. VASP, in r²SCAN at one k-point, without spin, then relaxed each glass's atoms and volume at 0 K. So fast a quench leaves more disorder than a real glass has, and the composition may really crystallise or unmix.", "cell": "Number 4 of 6. One cell's values scatter about the glass's.", "atoms_in_the_cell": {"Ir": 6, "W": 28, "Zr": 68}, "structure": {"method": "A learned potential's quench, relaxed in r²SCAN by VASP.", "cubic_cell_side_angstrom": 12.821, "positions_angstrom": {"Ir": [[8.83, 9.42, 11.9], [8.5, 7.17, 3.38], [6.29, 12.75, 5.68], [7.06, 5.88, 9.26], [11.13, 0.17, 8.94], [2.61, 5.03, 1.37]], "W": [[2.54, 11.27, 9.3], [0.28, 6.33, 10.24], [4.51, 9.6, 2.8], [4.31, 9.03, 0.13], [7.89, 11.91, 12.68], [6.36, 10.1, 11.4], [12.34, 8.47, 3.15], [8.08, 3.63, 8.18], [3.89, 11.39, 11.47], [10.55, 11.36, 6.82], [10.09, 8.85, 7.48], [1.45, 0.25, 2.18], [12.61, 2.17, 3.23], [12.29, 9.53, 5.82], [10.32, 2.78, 8.81], [8.41, 3.24, 2.07], [10.08, 1.37, 3.07], [8.64, 0.29, 7.54], [11.85, 0.54, 1.07], [1.67, 8.2, 9.34], [10.32, 4.22, 6.72], [11.57, 4.59, 11.1], [9.33, 1.21, 0.35], [1.06, 7.46, 4.92], [5.51, 11.49, 0.95], [6.89, 2.25, 0.16], [2.8, 11.05, 1.18], [3.56, 8.03, 4.79]], "Zr": [[11.22, 1.45, 6.09], [8.96, 11.05, 9.48], [11.09, 8.5, 10.43], [10.46, 3.95, 4.08], [1.08, 2.74, 0.52], [2.82, 6.69, 11.97], [1.64, 3.76, 10.76], [12.45, 7.33, 7.62], [12.81, 10.58, 1.24], [2.54, 6.36, 7.17], [4.23, 8.82, 10.01], [9.69, 9.37, 4.4], [1.41, 1.09, 5.17], [7.87, 8.36, 9.36], [0.61, 4.2, 5.51], [12.82, 4.24, 8.3], [11.9, 11.94, 3.94], [7.31, 4.95, 4.2], [3.86, 1.05, 0.54], [5.4, 3.41, 2.44], [3.52, 5.37, 4.37], [5.37, 7.85, 7.4], [11.63, 1.81, 11.17], [8.95, 12.33, 4.8], [7.15, 8.78, 1.28], [9.39, 6.68, 11.82], [7.3, 5.4, 0.99], [6.29, 7.93, 4.47], [3.55, 0.16, 7.05], [5.61, 11.29, 8.75], [6.89, 10.84, 3.51], [3.88, 5.54, 9.55], [3.46, 1.27, 10.09], [10.83, 11.62, 11.74], [8.82, 3.86, 11.45], [10.18, 5.95, 1.88], [2.22, 9.41, 7.06], [12.49, 10.58, 9.04], [5.69, 4.87, 7.02], [11.07, 6.73, 5.01], [7.7, 10.2, 6.7], [2.08, 8.04, 1.99], [2.53, 2.87, 3.11], [0.67, 11.87, 6.66], [8.35, 6.73, 6.54], [10.01, 5.86, 8.95], [0.35, 5.34, 2.83], [7.09, 0.77, 2.59], [8.12, 2.3, 5.46], [3.04, 3.22, 7.58], [1.49, 9.49, 11.66], [4.12, 12.67, 3.46], [12.72, 6.6, 0.15], [6.04, 0.34, 11.06], [6.04, 3.46, 10.18], [4.82, 2.44, 5.15], [6.05, 6.93, 11.61], [4.68, 10.5, 5.69], [4.78, 6.68, 1.87], [11.08, 3.41, 1.0], [1.83, 10.48, 3.99], [0.82, 1.13, 8.6], [1.22, 12.62, 11.86], [6.03, 1.63, 7.84], [9.66, 11.44, 1.87], [8.63, 1.11, 10.33], [4.42, 4.04, 12.55], [10.43, 8.69, 1.05]]}}, "density": {"method": "The volume that VASP's r²SCAN gave after the learned potential's quench.", "known_error": "Against 31 measured amorphous metals it was 3% high on average, and its root-mean-square error in a change was 9%.", "g_per_cm3": 9.85}, "resistivity": {"method": "Calculated by the Kubo–Greenwood formula, in r²SCAN without spin, by our plane-wave PAW DFT code, at 500 eV on a shifted 3×3×3 mesh. The formula's delta function is broadened to a half-width of 0.1 eV at 1/e of its height. The conductivity is averaged over the axes. The structure is VASP's relaxed one, with no thermal motion, so the temperature enters only by the Fermi function. Spin–orbit coupling, localisation beyond the cell, and a real sample's impurities, voids and surfaces are left out.", "known_error": "It narrowly missed our bar on 93 measured amorphous metals with under 40% of Mn, Fe and Co. It was about 10% low on average, and the root-mean-square error of the logarithm was 26% (32% among films), against 53% for one constant. By a split made afterwards, the 71 that are based on transition metals give 21% against 28%, with 83% of clearly different pairs in the right order, where our bar is 85%. All ten that measure over 300 µΩ cm came out at 0.4 to 0.7 of that. Only one of the 93 held nitrogen, and none was a boride or phosphide of an early transition metal.", "at_300_k_microohm_cm": 148.0, "at_other_broadenings_microohm_cm": {"0.05 eV": 151.0, "0.2 eV": 147.0, "0.4 eV": 142.0}, "notes_on_the_results": {"cautions": ["Among the checked alloys that were calculated at 100 to 200 µΩ cm, one constant did as well as this method (22%), so a small difference from another such alloy may not be real."]}}, "density_of_states": {"method": "Our sums over the same levels, in r²SCAN without spin, by our plane-wave PAW DFT code, each broadened by exp(−x²/s²) with s = 0.15 eV, and counting both spins.", "known_error": "It wasn't checked against measurements. A measured Sommerfeld coefficient is larger than the bare one, by the electrons' coupling to vibrations and spins.", "at_the_fermi_level_per_ev_and_atom": 0.95}, "run_times": ["r²SCAN ground state and Kubo–Greenwood sums in our DFT code (102 atoms): 430 s on 16 vCPUs (AMD EPYC)."]}